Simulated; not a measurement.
{"formula": "Fe2RhCl8", "space_group": "Cm", "property": "altermagnetism and spin splitting", "method": {"name": "r²SCAN+U+rVV10 (U = 2.5 eV on Fe)", "program": "dft", "known_error": "Its classing of a given order agreed with a second analysis for all 137 antiferromagnets in our tests, so it is as sure as the calculated order and structure."}, "notes": ["These values belong to the calculated collinear order, which may well not be the real one, and another order would have others.", "The remaining notes are on the crystal's structure and ground state.", "In our tests on five chlorides and bromides, the gap in r²SCAN with a U was up to 1.5 eV too narrow.", "r²SCAN+U+rVV10 can choose the wrong magnetic order, or give one to a crystal that really has none.", "With a U, an order of the d orbitals can distort a crystal far more than it really does."], "caution": "The crystal's structure or ground state is in some doubt; see the notes after the results.", "structure": {"cell": {"a": 13.212, "b": 6.887, "c": 5.985, "beta": 90.67}, "sites": [["Fe", "2a", 0, 0, 0], ["Fe", "2a", 0.3186, 0, 0.8626], ["Rh", "2a", 0.1508, 0, 0.4319], ["Cl", "2a", 0.3056, 0, 0.2471], ["Cl", "2a", 0.479, 0, 0.7665], ["Cl", "2a", 0.8428, 0, 0.0888], ["Cl", "2a", 0.9948, 0, 0.6234], ["Cl", "4b", 0.0841, 0.2399, 0.1855], ["Cl", "4b", 0.2177, 0.2341, 0.6716]], "relaxed_in": "r²SCAN+U+rVV10 (U = 2.5 eV on Fe)", "starting_structure": "a calculated one from the Alexandria database"}, "values": {"is_altermagnet": false, "largest_spin_moment_within_a_sphere_μB": 3.84}, "ground_state": {"method": "r²SCAN+U+rVV10", "program": "dft", "energy_above_hull_meV_per_atom": 110, "magnetic_order": "antiferromagnetic", "kind_of_order_is_decided_in_this_method": false}, "notes_on_the_results": {"notes": ["In the calculated order, spins are opposed in half of the Fe1–Fe2 pairs at 4.27 Å and in none at 4.30 Å. An element's sites are numbered as they come in the structure. The real crystal's pattern can be another.", "It isn't an altermagnet, since a translation takes one spin's atoms to the other's, which makes the two spins' bands the same at every k-point. None of the orders that were searched is one.", "The remaining notes are on the crystal's structure and ground state.", "The crystal's relaxation began in space group C2/m with 11 atoms in the primitive cell, and didn't keep that symmetry.", "The magnetic order is undecided, since the lowest states are too close to rank with confidence."]}}